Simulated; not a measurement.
{"material": "Sr(001) on B-ended ScB₂(0001) (aluminium diboride structure)", "family": "metal films on borides", "design": {"metal": "Sr(001)", "substrate": "ScB2(0001):B"}, "interface": "Sr(001) on B-ended ScB₂(0001) (aluminium diboride structure)", "metal_structure": "fcc", "model": "A clean film on a clean face, at 0 K. It is strained to a common cell with at least six of its atoms to a layer, and never to a smaller one or a multiple of that, even where the two lattices match, so it usually meets the face at many different sites. The work of adhesion is the work to part them, or twice the metal's surface energy if that is less. The contact angle follows from it by the Young–Dupré equation.", "method": "r²SCAN+rVV10 with PAW at 450 eV, in the DFT code. The learned potential PET-MAD searched for the face's reconstruction and the film's placing, and DFT relaxed the lowest that it found, with the ceramic's lower half held and the film's outer layers rigid. There is no dipole correction. Each material's crystal and surface energy, and an insulator's band edges, were calculated once beforehand, and aren't among this design's timed runs.", "check_against_measurements": {"summary": "The work of adhesion was compared with published wetting, mostly read at second hand (Samsonov 1973, Passerone 2006 and 2007, and others). Nearly all is of liquid drops, whose works were divided by 0.78, the median ratio of the liquids' measured tensions to the calculated surface energies. On 18 pairs, changes were 1.21 J/m² off, against 1.36 for predicting none. All 18 were calculated to wet fully, though 13 were measured at over 90°, perhaps on oxidised faces. Each value is then twice the metal's surface energy, whatever the substrate. With one disputed pair, Cu on TiB₂, the method is no better than predicting no change. The height is unchecked. Those pairs are all on TiB₂, ZrB₂ and HfB₂, so the other borides are unchecked, as are films of Sb, Bi and compounds.", "properties": {"work of adhesion": {"bar": "missed, with an error in a change of 1.21 J/m² where at most 0.45 was allowed, and 55% of signs right where 80% were needed", "least_change_taken_as_resolved": "1.3 J/m²"}}}, "known_limit": "The work to part is the strained film's, while the metal's surface energy is the unstrained one. The contact angle, the cap on the work of adhesion and any interface energy therefore mix the two, and may be biased where the strain changes the film's area by over 5%, as it does in this cell. The size of that bias wasn't calculated.", "warnings": ["This face's ending names its highest atoms, or an ionic crystal's highest cation, which needn't make up its whole outer plane."], "caution": "Some of these results are doubtful; see the notes after them.", "work_of_adhesion_J_per_m2": 0.84, "work_to_part_J_per_m2": 2.91, "work_to_part_before_sides_relax_J_per_m2": 3.18, "work_to_part_by_PET_MAD_J_per_m2": 2.71, "given_back_as_sides_relax_J_per_m2": {"film": 0.15, "ceramic": 0.12}, "contact_angle_degrees": 0, "metal_surface_energy_J_per_m2": 0.42, "ceramic_surface_energy_mean_of_both_faces_J_per_m2": 3.67, "first_layer_above_highest_ceramic_atom_angstrom": 2.14, "first_layer_to_nearest_ceramic_atom": {"Sr–B": {"least_angstrom": 2.55, "mean_angstrom": 2.65, "film_atoms": 6, "film_atoms_near_the_least": 6, "near_means_within_angstrom": 0.35}, "Sr–Sc": {"least_angstrom": 3.93, "mean_angstrom": 4.06, "film_atoms": 6, "film_atoms_near_the_least": 5, "near_means_within_angstrom": 0.35}}, "in_the_top_angstrom_of_a_cell_of_the_bare_face": "2 B", "area_angstrom2": 102.4, "film_principal_strains": [-0.0032, -0.0691], "angle_as_laid_between_film_shortest_in_plane_bond_and_face_shortest_repeat_degrees": 0.0, "k_mesh": [3, 3, 1], "crystals": ["ScB₂ is indexed in P6/mmm, with a = 3.139 Å, c = 3.518 Å, as DFT relaxed it. It started from the Crystallography Open Database's entry 1510831, which PET-MAD relaxed first."], "structure_relaxed_by_PET_MAD": {"cell_angstrom": [[-4.709, 8.156, 0.0], [-7.849, -8.156, 0.0], [0.0, 0.0, 31.829]], "elements": ["B", "B", "B", "B", "B", "B", "B", "B", "B", "B", "B", "B", "B", "B", "B", "B", "B", "B", "B", "B", "B", "B", "B", "B", "Sc", "Sc", "Sc", "Sc", "Sc", "Sc", "Sc", "Sc", "Sc", "Sc", "Sc", "Sc", "B", "B", "B", "B", "B", "B", "B", "B", "B", "B", "B", "B", "B", "B", "B", "B", "B", "B", "B", "B", "B", "B", "B", "B", "Sc", "Sc", "Sc", "Sc", "Sc", "Sc", "Sc", "Sc", "Sc", "Sc", "Sc", "Sc", "B", "B", "B", "B", "B", "B", "B", "B", "B", "B", "B", "B", "B", "B", "B", "B", "B", "B", "B", "B", "B", "B", "B", "B", "Sc", "Sc", "Sc", "Sc", "Sc", "Sc", "Sc", "Sc", "Sc", "Sc", "Sc", "Sc", "Sr", "Sr", "Sr", "Sr", "Sr", "Sr", "Sr", "Sr", "Sr", "Sr", "Sr", "Sr", "Sr", "Sr", "Sr", "Sr", "Sr", "Sr", "Sr", "Sr", "Sr", "Sr", "Sr", "Sr"], "positions_angstrom": [[-9.446, -1.792, 14.317], [-7.854, 0.928, 14.339], [-6.272, 3.611, 14.257], [-7.862, -4.548, 14.264], [-6.288, -1.814, 14.435], [-4.672, 0.908, 14.238], [-3.136, 3.621, 14.271], [-11.028, 0.92, 14.208], [-4.712, -4.558, 14.258], [-3.115, -1.812, 14.391], [-1.566, 0.893, 14.105], [-4.699, 6.364, 14.229], [-7.868, -0.892, 14.44], [-6.278, 1.839, 14.239], [-4.682, 4.518, 14.172], [-6.31, -3.638, 14.329], [-4.694, -0.908, 14.38], [-3.141, 1.799, 14.223], [-9.448, -3.638, 14.204], [-9.422, 1.842, 14.243], [-7.82, 4.517, 14.321], [-1.55, -0.911, 14.293], [-7.855, -6.344, 14.242], [-11.005, -0.906, 14.281], [-9.414, 0.007, 12.593], [-7.849, 2.722, 12.558], [-6.281, 5.437, 12.579], [-7.852, -2.698, 12.614], [-6.284, -0.014, 12.625], [-4.706, 2.712, 12.553], [-3.132, 5.448, 12.556], [-6.283, -5.423, 12.556], [-4.713, -2.714, 12.628], [-3.145, -0.032, 12.568], [-1.574, 2.719, 12.551], [0.002, -0.004, 12.533], [-9.413, -1.812, 10.762], [-7.845, 0.901, 10.766], [-6.279, 3.623, 10.76], [-7.847, -4.527, 10.759], [-6.278, -1.815, 10.778], [-4.711, 0.898, 10.764], [-3.139, 3.623, 10.751], [-10.983, 0.907, 10.751], [-4.708, -4.527, 10.769], [-3.142, -1.821, 10.763], [-1.572, 0.902, 10.75], [-4.708, 6.338, 10.751], [-7.846, -0.906, 10.774], [-6.28, 1.804, 10.765], [-4.709, 4.528, 10.752], [-6.28, -3.62, 10.77], [-4.714, -0.913, 10.773], [-3.141, 1.805, 10.754], [-9.415, -3.623, 10.759], [-9.417, 1.811, 10.764], [-7.851, 4.531, 10.762], [-1.572, -0.911, 10.752], [-7.847, -6.343, 10.751], [-10.983, -0.905, 10.754], [-9.418, 0.0, 9.002], [-7.849, 2.719, 9.002], [-6.279, 5.438, 9.002], [-7.849, -2.719, 9.002], [-6.279, -0.0, 9.002], [-4.709, 2.719, 9.002], [-3.139, 5.438, 9.002], [-6.279, -5.438, 9.002], [-4.709, -2.719, 9.002], [-3.139, 0.0, 9.002], [-1.57, 2.719, 9.002], [0.0, 0.0, 9.002], [-9.418, -1.812, 7.219], [-7.848, 0.907, 7.219], [-6.278, 3.625, 7.219], [-7.848, -4.531, 7.219], [-6.278, -1.812, 7.219], [-4.709, 0.907, 7.219], [-3.139, 3.625, 7.219], [-10.988, 0.907, 7.219], [-4.709, -4.531, 7.219], [-3.139, -1.812, 7.219], [-1.569, 0.907, 7.219], [-4.709, 6.344, 7.219], [-7.849, -0.907, 7.218], [-6.279, 1.812, 7.218], [-4.71, 4.531, 7.218], [-6.28, -3.625, 7.218], [-4.71, -0.907, 7.218], [-3.14, 1.812, 7.218], [-9.419, -3.625, 7.218], [-9.419, 1.812, 7.218], [-7.849, 4.531, 7.218], [-1.57, -0.907, 7.218], [-7.849, -6.344, 7.218], [-10.989, -0.907, 7.218], [-9.418, -0.0, 5.5], [-7.848, 2.718, 5.5], [-6.279, 5.437, 5.5], [-7.849, -2.719, 5.5], [-6.279, -0.0, 5.5], [-4.709, 2.718, 5.5], [-3.139, 5.437, 5.5], [-6.279, -5.438, 5.5], [-4.709, -2.719, 5.5], [-3.139, -0.0, 5.5], [-1.57, 2.718, 5.5], [-4.709, 8.156, 5.5], [-5.655, 5.177, 16.477], [-10.663, 8.67, 16.539], [-9.42, 5.038, 16.518], [-9.84, 0.451, 16.507], [-13.191, 5.061, 16.552], [-6.349, 9.171, 16.597], [-3.814, 6.984, 20.07], [-8.17, 11.099, 20.026], [-7.994, 6.989, 20.125], [-7.643, 2.861, 20.066], [-12.171, 6.939, 20.203], [-11.795, 2.876, 20.087], [-5.726, 4.933, 23.296], [-10.174, 9.011, 23.296], [-9.912, 4.933, 23.296], [-9.65, 0.855, 23.296], [-14.098, 4.933, 23.296], [-5.988, 9.011, 23.296], [-3.764, 6.972, 26.329], [-8.212, 11.05, 26.329], [-7.95, 6.972, 26.329], [-7.688, 2.894, 26.329], [-12.136, 6.972, 26.329], [-11.874, 2.894, 26.329]]}, "structure_relaxed_by_DFT": {"cell_angstrom": [[-4.709, 8.156, 0.0], [-7.849, -8.156, 0.0], [0.0, 0.0, 31.829]], "elements": ["B", "B", "B", "B", "B", "B", "B", "B", "B", "B", "B", "B", "B", "B", "B", "B", "B", "B", "B", "B", "B", "B", "B", "B", "Sc", "Sc", "Sc", "Sc", "Sc", "Sc", "Sc", "Sc", "Sc", "Sc", "Sc", "Sc", "B", "B", "B", "B", "B", "B", "B", "B", "B", "B", "B", "B", "B", "B", "B", "B", "B", "B", "B", "B", "B", "B", "B", "B", "Sc", "Sc", "Sc", "Sc", "Sc", "Sc", "Sc", "Sc", "Sc", "Sc", "Sc", "Sc", "B", "B", "B", "B", "B", "B", "B", "B", "B", "B", "B", "B", "B", "B", "B", "B", "B", "B", "B", "B", "B", "B", "B", "B", "Sc", "Sc", "Sc", "Sc", "Sc", "Sc", "Sc", "Sc", "Sc", "Sc", "Sc", "Sc", "Sr", "Sr", "Sr", "Sr", "Sr", "Sr", "Sr", "Sr", "Sr", "Sr", "Sr", "Sr", "Sr", "Sr", "Sr", "Sr", "Sr", "Sr", "Sr", "Sr", "Sr", "Sr", "Sr", "Sr"], "positions_angstrom": [[-9.45, -1.792, 14.256], [-7.86, 0.927, 14.274], [-6.268, 3.615, 14.211], [-7.865, -4.552, 14.223], [-6.29, -1.814, 14.39], [-4.684, 0.911, 14.201], [-3.142, 3.616, 14.227], [-11.019, 0.913, 14.142], [-4.713, -4.556, 14.216], [-3.11, -1.818, 14.336], [-1.563, 0.894, 14.07], [-4.703, 6.349, 14.175], [-7.874, -0.889, 14.382], [-6.28, 1.83, 14.181], [-4.692, 4.519, 14.122], [-6.307, -3.642, 14.284], [-4.698, -0.907, 14.337], [-3.142, 1.804, 14.179], [-9.444, -3.644, 14.161], [-9.426, 1.833, 14.182], [-7.818, 4.52, 14.262], [-1.549, -0.913, 14.24], [-7.858, -6.356, 14.208], [-11.001, -0.904, 14.223], [-9.412, 0.002, 12.552], [-7.849, 2.722, 12.537], [-6.283, 5.435, 12.54], [-7.851, -2.7, 12.589], [-6.286, -0.02, 12.594], [-4.711, 2.709, 12.526], [-3.133, 5.442, 12.532], [-6.286, -5.425, 12.536], [-4.712, -2.712, 12.602], [-3.146, -0.028, 12.549], [-1.572, 2.716, 12.525], [-0.0, -0.01, 12.507], [-9.415, -1.812, 10.752], [-7.846, 0.903, 10.755], [-6.281, 3.624, 10.744], [-7.848, -4.526, 10.75], [-6.28, -1.814, 10.769], [-4.712, 0.899, 10.752], [-3.14, 3.623, 10.739], [-10.986, 0.907, 10.745], [-4.71, -4.526, 10.76], [-3.143, -1.818, 10.755], [-1.573, 0.903, 10.74], [-4.709, 6.34, 10.74], [-7.847, -0.907, 10.762], [-6.281, 1.804, 10.756], [-4.71, 4.529, 10.742], [-6.281, -3.62, 10.761], [-4.713, -0.911, 10.765], [-3.142, 1.807, 10.741], [-9.416, -3.623, 10.748], [-9.418, 1.812, 10.75], [-7.852, 4.532, 10.754], [-1.573, -0.91, 10.74], [-7.848, -6.343, 10.738], [-10.985, -0.906, 10.742], [-9.418, 0.0, 9.002], [-7.849, 2.719, 9.002], [-6.279, 5.438, 9.002], [-7.849, -2.719, 9.002], [-6.279, 0.0, 9.002], [-4.709, 2.719, 9.002], [-3.139, 5.438, 9.002], [-6.279, -5.438, 9.002], [-4.709, -2.719, 9.002], [-3.139, 0.0, 9.002], [-1.57, 2.719, 9.002], [0.0, 0.0, 9.002], [-9.418, -1.812, 7.219], [-7.848, 0.907, 7.219], [-6.278, 3.625, 7.219], [-7.848, -4.531, 7.219], [-6.278, -1.812, 7.219], [-4.709, 0.907, 7.219], [-3.139, 3.625, 7.219], [-10.988, 0.907, 7.219], [-4.709, -4.531, 7.219], [-3.139, -1.812, 7.219], [-1.569, 0.907, 7.219], [-4.709, 6.344, 7.219], [-7.849, -0.907, 7.218], [-6.279, 1.812, 7.218], [-4.71, 4.531, 7.218], [-6.28, -3.625, 7.218], [-4.71, -0.907, 7.218], [-3.14, 1.812, 7.218], [-9.419, -3.625, 7.218], [-9.419, 1.812, 7.218], [-7.849, 4.531, 7.218], [-1.57, -0.907, 7.218], [-7.849, -6.344, 7.218], [-10.989, -0.907, 7.218], [-9.418, -0.0, 5.5], [-7.848, 2.718, 5.5], [-6.279, 5.437, 5.5], [-7.849, -2.719, 5.5], [-6.279, -0.0, 5.5], [-4.709, 2.718, 5.5], [-3.139, 5.437, 5.5], [-6.279, -5.438, 5.5], [-4.709, -2.719, 5.5], [-3.139, -0.0, 5.5], [-1.57, 2.718, 5.5], [-4.709, 8.156, 5.5], [-5.609, 5.176, 16.499], [-10.714, 8.694, 16.54], [-9.385, 5.062, 16.511], [-9.894, 0.496, 16.508], [-13.169, 5.089, 16.539], [-6.496, 9.197, 16.602], [-3.81, 6.993, 20.092], [-8.175, 11.102, 20.054], [-7.994, 6.994, 20.109], [-7.649, 2.882, 20.063], [-12.173, 6.96, 20.185], [-11.816, 2.891, 20.067], [-5.722, 4.935, 23.314], [-10.169, 9.013, 23.314], [-9.907, 4.935, 23.314], [-9.646, 0.857, 23.314], [-14.093, 4.935, 23.314], [-5.983, 9.013, 23.314], [-3.759, 6.974, 26.346], [-8.207, 11.053, 26.346], [-7.945, 6.974, 26.346], [-7.684, 2.896, 26.346], [-12.131, 6.974, 26.346], [-11.87, 2.896, 26.346]]}, "work_of_adhesion_is_capped": "The calculated work to part is larger than the metal's own work of cohesion, so the work of adhesion is the latter. The work to part is the interface's, and a margin of under about 0.1 J/m² doesn't settle which would break first.", "notes_on_the_results": {"warnings": ["The first layer's atoms have moved sideways against one another by 0.6 Å in rms, so that layer has turned or rearranged under the rest of the film, and the results are for that structure. In PET-MAD this placing takes 2.71 J/m² to part, against a median of 2.70 for all 16.", "The ceramic's top, from which the height is taken, is at its highest B, and 0.24 Å above the bare face's. Of the atoms in its outer 1 Å, 8 of 24 B have risen by 0.11 to 0.24 Å. The rest have kept their heights within 0.1 Å."]}, "run_times": ["search of a film's placings with PET-MAD (132 atoms): 110 s on 16 vCPUs (Intel Xeon).", "r²SCAN+rVV10 relaxation of a slab, 5 runs (24 to 132 atoms): 44 to 281 s each on 16 vCPUs (Intel Xeon)."]}